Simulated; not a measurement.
{"material": "amorphous SiO₂/largely crystalline HfO₂ with an oxide layer of 50% Lu and 50% Yb", "family": "dipole layers between amorphous silica and largely crystalline hafnia", "design": {"dopant": "Lu", "codopant": "Yb", "share": 50}, "added_cations_1e14_per_cm2": {"Lu": 3.63, "Yb": 3.63}, "method": "Learned potentials made this structure. NEP89 quenched the two films, and PET-MAD relaxed them, and then, with every mass set to 25 u, melted the middle of the stack at 5000 K, held it at 3200 K for 4.5 ps, cooled it to 1400 K in 9 ps and then to 100 K, and relaxed it. r²SCAN in VASP at 420 eV (PAW, Γ point, dipole correction) then relaxed it for up to 12 steps, towards 0.12 eV/Å. Atoms tagged 0 stayed where the potentials put them, and those tagged 2 moved as one body. A threshold shift is the vacuum step of a blank, which is the same stack with a layer of HfO₂, less this stack's. The learned potential is poor for open 4f shells, so it melted Lu in place of Yb, and only the DFT relaxation tells the two apart. There Yb is trivalent, with its 4f electrons held in the core, so their levels are left out of the gap. Our DFT code has no PAW file of Eu, Gd or Yb with 4f in the core, so VASP calculated these cells. The undoped ones are our DFT code's.", "check_against_measurements": "This method missed its check: for six elements, differences between mean shifts were 0.32 V off, where 0.25 was allowed and predicting no change gives 0.44. That supports a large change's direction, and not its size. The other quantities are unchecked. No measured shift was compared for Lu. No measured shift was compared for Yb.", "limits": "There is no silicon channel, gate metal or fixed charge, and the layer was put at the interface by hand. The potentials have no explicit long-range electrostatics. PET-MAD's energies favour large dipoles more than r²SCAN's do, so it probably exaggerates differences between layers. The slab's free faces can set its gap. The melt's height is fixed by an assumed volume for each oxide, which the added thickness mostly repeats.", "note": "This is one small glass. Its step scatters from glass to glass by 0.6 to 1.2 V, depending on the layer, so only the mean of many is a prediction. A state's shares are of its weight inside VASP's PAW spheres, and another division would give other shares.", "zero_of_the_shifts": "The blank only adds HfO₂ to HfO₂, which should shift nothing, yet its vacuum step lies 0.26 ± 0.05 V from that of the stack with no layer, for an unknown cause. So the zero of these shifts is unsure by about that much, and those from the blank were mostly more negative than the measured ones.", "threshold_shift_of_all_cells_V": {"mean": -0.288, "standard_error": 0.083, "cells": 128, "mean_from_the_stack_with_no_layer": -0.023}, "r2SCAN": {"vacuum_step_hafnia_less_silica_eV": -1.964, "slab_gap_eV": 4.352, "highest_filled_state_shares": {"Si": 0.01, "O": 0.93, "Hf": 0.01, "Yb": 0.05, "Lu": 0.01}, "lowest_empty_state_shares": {"Si": 0.01, "O": 0.18, "Hf": 0.69, "Yb": 0.08, "Lu": 0.05}, "threshold_shift_V": 0.572, "largest_force_left_eV_per_angstrom": 0.445, "dopants": {"Lu": {"effective_coordination_number": 4.97, "oxygen_bond_angstrom": 2.169, "share_of_its_oxygens_on_Si": 0.39, "share_of_its_oxygens_on_Hf": 0.5}, "Yb": {"effective_coordination_number": 5.09, "oxygen_bond_angstrom": 2.182, "share_of_its_oxygens_on_Si": 0.32, "share_of_its_oxygens_on_Hf": 0.58}}, "Si_O_Si_bridges": 42, "oxygens_on_one_Si": 12, "O_O_bonds": 0}, "structure_from_the_learned_potentials": {"cell_angstrom": [10.5, 10.5, 29.0], "elements": "Si O O O O O O O O O Si Si O Si O O O O O Si O O Si Si Si O O Si O O O O O Si Si Si Si O O O Si O Si O O Si O Si O O O O O O O Si Si O O Si O Si Si O O Si O O O O O Si Hf Hf O Hf Hf O O O Hf O Hf O O O O O O O O O O O Hf Hf O O O O O O O O O O O Hf O O O Hf O Hf Hf O Hf O O Hf O Hf Hf O O Hf O O Hf O O Hf Hf O Hf O O O Hf O Hf O O Hf O O Yb O Yb O O O Yb O Lu O Lu O O O Lu O Lu Yb", "tags": "01001000000011111010000110011010001111010101011010101011001001100001111011121212221222222221112211222112122112121211121212221112211121211112122111111111111111111111", "positions_angstrom": [[1.001, 0.464, 6.296], [0.689, 9.319, 10.29], [0.733, 9.462, 5.67], [10.414, 1.648, 5.955], [0.264, 10.175, 12.841], [9.079, 9.995, 8.634], [3.467, 5.588, 7.509], [7.79, 6.24, 5.308], [2.524, 7.428, 5.683], [0.857, 7.606, 7.621], [3.625, 1.691, 6.76], [9.263, 5.832, 5.891], [1.405, 1.591, 14.378], [5.26, 2.781, 11.574], [10.112, 2.239, 12.419], [6.504, 3.938, 12.017], [7.037, 6.496, 11.737], [1.061, 4.887, 7.858], [8.179, 0.603, 11.99], [0.24, 6.236, 8.251], [2.949, 3.075, 7.247], [9.174, 3.035, 7.988], [0.988, 7.881, 6.019], [7.632, 5.055, 11.318], [2.911, 4.758, 11.204], [4.939, 6.402, 5.36], [7.831, 2.153, 5.93], [0.088, 1.162, 13.578], [0.062, 6.298, 9.839], [4.55, 7.909, 7.44], [5.217, 2.244, 10.046], [6.599, 3.22, 7.988], [0.977, 0.293, 7.902], [2.572, 4.368, 8.121], [9.166, 1.605, 11.226], [0.064, 10.398, 9.215], [0.093, 5.967, 11.429], [7.46, 8.902, 10.456], [10.41, 6.859, 5.299], [5.312, 1.591, 12.677], [3.802, 6.824, 6.475], [8.161, 2.526, 10.321], [9.294, 2.764, 6.364], [7.675, 4.832, 9.709], [5.089, 1.95, 6.092], [6.392, 7.813, 11.024], [2.819, 4.165, 9.688], [7.906, 3.385, 8.965], [9.302, 1.226, 14.666], [3.947, 0.714, 7.994], [3.875, 3.613, 11.973], [9.305, 6.053, 7.515], [10.299, 1.184, 10.136], [6.349, 5.993, 7.47], [1.348, 4.956, 11.75], [5.13, 1.693, 16.178], [7.565, 9.588, 8.964], [6.233, 4.165, 5.533], [2.46, 8.894, 12.362], [6.339, 5.727, 5.864], [6.504, 0.295, 8.738], [4.998, 0.753, 9.28], [0.899, 8.974, 11.899], [2.498, 0.951, 5.848], [7.126, 8.416, 7.945], [6.422, 2.822, 6.401], [9.533, 4.225, 5.639], [9.197, 5.165, 11.839], [5.6, 7.232, 9.74], [3.625, 6.146, 11.397], [4.386, 10.324, 10.408], [5.906, 7.376, 8.175], [1.785, 2.874, 19.538], [8.758, 2.915, 19.584], [7.043, 4.186, 20.109], [8.776, 7.058, 23.273], [5.195, 8.105, 19.582], [1.772, 8.312, 21.688], [3.488, 9.456, 20.034], [1.775, 0.337, 21.883], [3.525, 9.724, 22.172], [5.274, 8.312, 21.69], [7.077, 5.589, 17.413], [0.028, 5.908, 23.696], [3.525, 3.101, 23.643], [8.775, 5.585, 21.887], [0.025, 8.348, 23.645], [5.273, 3.061, 21.687], [7.021, 3.1, 23.643], [7.024, 8.35, 23.648], [3.526, 0.661, 23.697], [1.8, 6.67, 17.992], [3.572, 4.242, 20.031], [6.968, 7.019, 19.105], [3.525, 4.473, 22.172], [0.025, 9.722, 22.175], [0.037, 3.788, 16.208], [6.594, 7.258, 16.134], [0.026, 3.099, 23.641], [7.024, 0.66, 23.701], [1.775, 3.062, 21.687], [4.499, 7.343, 17.667], [0.066, 4.208, 19.885], [3.526, 5.91, 23.699], [1.776, 1.517, 17.762], [8.774, 8.312, 21.69], [5.277, 0.336, 21.883], [7.092, 0.259, 18.385], [5.335, 4.649, 18.088], [5.274, 5.587, 21.884], [8.517, 8.896, 14.386], [7.024, 9.723, 22.177], [10.477, 9.41, 20.035], [1.776, 7.057, 23.27], [5.399, 3.089, 19.543], [8.504, 4.187, 17.98], [5.126, 8.734, 16.261], [8.774, 0.336, 21.888], [4.442, 8.937, 14.466], [5.276, 1.808, 23.27], [10.367, 6.909, 19.608], [8.775, 1.808, 23.272], [5.274, 7.058, 23.273], [7.023, 5.911, 23.697], [0.034, 1.748, 19.748], [3.371, 0.208, 18.36], [8.699, 1.512, 17.808], [0.026, 0.66, 23.697], [1.776, 1.809, 23.27], [8.777, 9.343, 17.98], [5.675, 1.845, 17.741], [1.667, 8.01, 19.555], [7.023, 4.473, 22.172], [7.07, 9.454, 20.022], [0.026, 4.473, 22.171], [3.61, 1.759, 19.594], [4.341, 5.71, 14.448], [3.522, 6.91, 19.962], [8.754, 8.017, 19.603], [1.778, 5.587, 21.88], [8.258, 8.338, 16.166], [3.521, 8.351, 23.642], [8.774, 3.062, 21.688], [3.487, 5.622, 18.412], [6.448, 1.779, 15.216], [0.274, 7.444, 12.137], [8.625, 2.902, 16.072], [1.8, 9.447, 18.1], [3.883, 7.219, 13.14], [6.85, 9.88, 16.318], [7.114, 4.478, 15.697], [5.243, 9.687, 18.264], [7.564, 0.218, 13.915], [4.154, 2.917, 15.705], [4.196, 10.187, 12.429], [2.116, 4.113, 17.923], [1.903, 2.792, 16.012], [4.152, 0.363, 16.349], [5.468, 8.462, 12.178], [8.966, 6.684, 17.165], [5.471, 4.073, 14.372], [7.038, 1.69, 19.803], [0.074, 5.334, 17.929], [0.031, 0.237, 18.333]]}, "structure_after_r2SCAN": {"cell_angstrom": [10.5, 10.5, 29.0], "elements": "Si O O O O O O O O O Si Si O Si O O O O O Si O O Si Si Si O O Si O O O O O Si Si Si Si O O O Si O Si O O Si O Si O O O O O O O Si Si O O Si O Si Si O O Si O O O O O Si Hf Hf O Hf Hf O O O Hf O Hf O O O O O O O O O O O Hf Hf O O O O O O O O O O O Hf O O O Hf O Hf Hf O Hf O O Hf O Hf Hf O O Hf O O Hf O O Hf Hf O Hf O O O Hf O Hf O O Hf O O Yb O Yb O O O Yb O Lu O Lu O O O Lu O Lu Yb", "tags": "01001000000011111010000110011010001111010101011010101011001001100001111011121212221222222221112211222112122112121211121212221112211121211112122111111111111111111111", "positions_angstrom": [[1.001, 0.464, 6.296], [0.634, 9.26, 10.232], [0.733, 9.462, 5.67], [10.414, 1.648, 5.955], [0.225, 10.117, 12.757], [9.079, 9.995, 8.634], [3.467, 5.588, 7.509], [7.79, 6.24, 5.308], [2.524, 7.428, 5.683], [0.857, 7.606, 7.621], [3.625, 1.691, 6.76], [9.263, 5.832, 5.891], [1.36, 1.489, 14.277], [5.281, 2.733, 11.526], [10.113, 2.227, 12.371], [6.495, 3.915, 11.975], [7.031, 6.484, 11.746], [1.061, 4.887, 7.858], [8.212, 0.574, 11.866], [0.24, 6.236, 8.251], [2.949, 3.075, 7.247], [9.174, 3.035, 7.988], [0.988, 7.881, 6.019], [7.633, 5.051, 11.304], [2.92, 4.702, 11.182], [4.939, 6.402, 5.36], [7.831, 2.153, 5.93], [0.028, 1.085, 13.492], [0.076, 6.261, 9.845], [4.55, 7.909, 7.44], [5.203, 2.236, 9.999], [6.599, 3.22, 7.988], [0.977, 0.293, 7.902], [2.572, 4.368, 8.121], [9.197, 1.607, 11.157], [0.062, 10.385, 9.187], [0.096, 5.915, 11.427], [7.453, 8.882, 10.45], [10.41, 6.859, 5.299], [5.344, 1.494, 12.572], [3.802, 6.824, 6.475], [8.168, 2.532, 10.307], [9.294, 2.764, 6.364], [7.684, 4.838, 9.7], [5.089, 1.95, 6.092], [6.38, 7.799, 11.018], [2.803, 4.104, 9.685], [7.906, 3.385, 8.965], [9.223, 1.146, 14.539], [3.947, 0.714, 7.994], [3.9, 3.574, 11.98], [9.305, 6.053, 7.515], [10.351, 1.191, 10.099], [6.349, 5.993, 7.47], [1.375, 4.929, 11.775], [5.043, 1.762, 15.878], [7.565, 9.588, 8.964], [6.233, 4.165, 5.533], [2.42, 8.848, 12.228], [6.339, 5.727, 5.864], [6.504, 0.295, 8.738], [4.997, 0.737, 9.254], [0.849, 8.921, 11.826], [2.498, 0.951, 5.848], [7.126, 8.416, 7.945], [6.422, 2.822, 6.401], [9.533, 4.225, 5.639], [9.197, 5.13, 11.839], [5.606, 7.205, 9.736], [3.666, 6.08, 11.325], [4.379, 10.28, 10.352], [5.906, 7.376, 8.175], [1.676, 2.911, 19.161], [8.656, 2.932, 19.203], [6.931, 4.228, 19.702], [8.671, 7.087, 22.861], [5.082, 8.133, 19.219], [1.667, 8.341, 21.277], [3.381, 9.491, 19.642], [1.67, 0.367, 21.472], [3.42, 9.754, 21.761], [5.169, 8.342, 21.279], [6.982, 5.631, 17.144], [-0.077, 5.937, 23.285], [3.419, 3.13, 23.232], [8.67, 5.615, 21.475], [-0.08, 8.377, 23.234], [5.168, 3.091, 21.276], [6.916, 3.129, 23.231], [6.919, 8.38, 23.236], [3.421, 0.69, 23.285], [1.695, 6.713, 17.618], [3.459, 4.277, 19.644], [6.849, 7.067, 18.784], [3.42, 4.502, 21.76], [-0.08, 9.752, 21.763], [-0.062, 3.853, 15.875], [6.503, 7.289, 15.865], [-0.08, 3.129, 23.23], [6.919, 0.69, 23.29], [1.67, 3.092, 21.276], [4.39, 7.385, 17.345], [-0.034, 4.242, 19.502], [3.42, 5.94, 23.288], [1.689, 1.583, 17.416], [8.669, 8.342, 21.279], [5.172, 0.366, 21.471], [6.998, 0.299, 18.039], [5.217, 4.697, 17.729], [5.169, 5.616, 21.472], [8.425, 8.882, 14.068], [6.919, 9.752, 21.765], [10.378, 9.45, 19.635], [1.671, 7.087, 22.859], [5.287, 3.128, 19.168], [8.417, 4.232, 17.629], [5.054, 8.756, 15.988], [8.669, 0.365, 21.476], [4.269, 8.97, 14.264], [5.17, 1.837, 22.859], [10.291, 6.952, 19.256], [8.67, 1.838, 22.86], [5.169, 7.087, 22.861], [6.918, 5.941, 23.285], [-0.065, 1.785, 19.363], [3.275, 0.261, 17.993], [8.586, 1.57, 17.474], [-0.08, 0.69, 23.286], [1.671, 1.839, 22.859], [8.682, 9.402, 17.612], [5.565, 1.891, 17.442], [1.568, 8.056, 19.163], [6.918, 4.503, 21.76], [6.995, 9.495, 19.639], [-0.079, 4.503, 21.76], [3.496, 1.797, 19.228], [4.203, 5.761, 14.383], [3.408, 6.941, 19.598], [8.673, 8.046, 19.2], [1.672, 5.617, 21.469], [8.166, 8.352, 15.839], [3.416, 8.381, 23.231], [8.669, 3.091, 21.277], [3.379, 5.669, 18.049], [6.402, 1.882, 14.988], [0.264, 7.392, 12.138], [8.53, 2.981, 15.743], [1.712, 9.502, 17.719], [3.747, 7.226, 13.033], [6.772, 9.905, 15.959], [7.015, 4.57, 15.396], [5.159, 9.73, 17.923], [7.431, 0.222, 13.715], [4.058, 2.976, 15.408], [4.104, 10.183, 12.332], [2.004, 4.172, 17.569], [1.813, 2.899, 15.715], [4.09, 0.424, 16.019], [5.408, 8.455, 12.128], [8.855, 6.749, 16.939], [5.349, 4.164, 14.13], [6.942, 1.725, 19.456], [-0.027, 5.372, 17.592], [-0.067, 0.285, 17.93]]}, "run_times": ["melt and quench of 2 cells with the learned potential PET-MAD, 64 runs (164 atoms): 2,031 to 5,452 s each on 4 vCPUs (AMD EPYC, Intel Xeon).", "r²SCAN relaxation in VASP, 128 runs (164 atoms): 2,058 to 8,592 s each on 16 vCPUs (AMD EPYC, Intel Xeon).", "HSE06 single point in VASP, 4 runs (164 atoms): 1,301 to 2,022 s each on 16 vCPUs (AMD EPYC, Intel Xeon)."]}